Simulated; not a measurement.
{"title": "InCl(g) → InCl*, on GaAs(001)-c(4×4)α", "sort": "adsorption of a growth species", "process": "epitaxy on GaAs from the vapour, or its doping, pretreatment or contamination", "equation": "InCl(g) → InCl*", "surface": "GaAs(001)-c(4×4)α: blocks of three Ga–As dimers on a whole layer of As. It is clean. In the equation, * marks a group on the surface.", "molecules": ["indium monochloride"], "series": [{"series": "adsorption of a growth species, as the reaction changes (crystal: GaAs; face: (001)-c(4×4)α; cover: none)", "what_changes": "the reaction", "here": "InCl(g) → InCl*"}, {"series": "adsorption of a growth species, as the face changes (reaction: InCl(g) → InCl*; crystal: GaAs; cover: none)", "what_changes": "the face", "here": "(001)-c(4×4)α"}], "method": {"slab": "The slab has 8 atomic layers, and was built at the bulk's r²SCAN+rVV10 lattice constants. Its lowest two layers are held, as is the underside's ending of H on three dangling bonds in four. The top's reconstruction and cover were chosen, and weren't tested against others. For this record DFT relaxed all but the 28 held atoms of the slab's 74 (Ga₂₇As₃₅H₁₂), in a periodic cell of 11.30 by 11.30 Å at 90° (1.28 nm²) that is 25 Å high.", "dft": "Plane-wave PAW DFT in our DFT code, with a cutoff of 510 eV (around which the plane waves fade out), a 2×2 mesh of k-points shifted from Γ by 0.5 and 0.5 of a step, Gaussian smearing of 0.02 eV and a dipole correction. Each gas is one molecule in a box, at the same cutoff. Structures were converged on r²SCAN+rVV10's own forces, to 0.03 eV/Å unless a doubt says otherwise, by our optimiser, in which a learned potential only chooses the next point. Each energy is then a single point with a search for lower electronic states, magnetic ones included. The values in HSE06-D3(BJ), rev-vdW-DF2, RPBE and ωB97M-V are such single points on r²SCAN+rVV10's structures, and not those methods' own minima or saddles. RPBE has no dispersion term, so can put a state that dispersion binds, as it does a large adsorbed molecule, far too high.", "search": "Where a state's sites or forms were searched, that was done with the potential PET-MAD (PET-MAD-S 1.6, learned from r²SCAN without spin), with D3(BJ) added. DFT relaxed the lowest few, and its lowest is given, passing over any that were seen to have split or swapped atoms. A lower form may exist. The potential also began with the molecule inside the surface's bonds, and from the forms that like molecules took on like faces."}, "known_errors": ["This sort of step hasn't been checked against measurements. Where 17 of our saddles' energies from the gas were set against experiments, mostly for small molecules on silicon and metals, r²SCAN+rVV10 was off by 0.38 eV on average (70% of their mean size), and too low in 16. On the same structures the error was 0.30 eV (55%) in rev-vdW-DF2, 0.28 eV (51%) in RPBE.", "On our structures, mostly of non-metals, VASP's single points repeated 133 of r²SCAN+rVV10's barriers to 0.008 eV on average (1% of their mean size), and 159 reaction energies to 0.012 eV (1%). A finer k-mesh moved such values by under 0.01 eV on average (under 1%), and by 0.17 eV at most.", "Energies are electronic ones, extrapolated to no smearing, with no zero-point, thermal or entropy terms and no spin–orbit coupling. They hold for this slab and coverage, and the slab's size wasn't varied for this case."], "doubts": ["Some of these results are doubtful; see the notes after them."], "values": [{"quantity": "adsorption energy", "definition": "The energy with the molecule in the lowest place that was found, less that of the surface and the molecule apart, so it's negative where it binds. No path from the gas was calculated. Forms in which its metal takes a lattice atom's site, or its ligand passes to the surface, can lie lower, and were passed over.", "eV": {"r²SCAN+rVV10": -1.13, "HSE06-D3(BJ)": -1.42, "rev-vdW-DF2": -0.88, "RPBE": -0.34}, "agreement": "The slab's 3 methods with dispersion agree on the sign, and span 0.54 eV, or 48% of r²SCAN+rVV10's value. RPBE, without dispersion, has the same sign as r²SCAN+rVV10."}], "states": {"about": "All of these are r²SCAN+rVV10's, unless a key names another method. An atom's number is its place in the cell, and a bonded neighbour is any atom within about 1.3 times the sum of the covalent radii, which at a saddle can be a mere contact. Bader's charges are left out where their basins were doubtful, and on a slab with covalent bonds between like atoms, where their signs can mislead. Löwdin's are on another scale, and are too positive by the electrons that their orbitals miss, as their mean shows. A slab's gap and edges are those of the whole thin slab at its k-points, surface states and underside included, so they aren't the material's own. Those points omit Γ, so they can overstate even the slab's gap, and serve only to compare states. Where a molecule has no bound empty level, its LUMO is a state of its box. The dipole is the whole cell's, and is positive where its positive end is on top.", "each": [{"state": "the surface", "formula": "Ga₂₇As₃₅H₁₂", "forms_relaxed_by_dft": 1, "loewdin_charges_e": {"mean of all atoms": 0.03}, "gap_eV": {"r²SCAN+rVV10": 1.16, "HSE06-D3(BJ)": 1.6}, "band_edges_from_the_vacuum_eV": {"r²SCAN+rVV10": {"highest_filled": -4.94, "lowest_empty": -3.79}, "HSE06-D3(BJ)": {"highest_filled": -5.14, "lowest_empty": -3.54}}, "dipole_e_Å": -0.17}, {"state": "InCl in the gas", "formula": "InCl", "bonded_neighbours_Å": {"In1": "Cl2 2.41", "Cl2": "In1 2.41"}, "loewdin_charges_e": {"In1": 0.46, "Cl2": -0.4, "mean of all atoms": 0.03}, "homo_lumo_gap_eV": {"r²SCAN+rVV10": 4.3, "HSE06-D3(BJ)": 4.72}}, {"state": "InCl on the surface", "formula": "Ga₂₇InAs₃₅H₁₂Cl", "forms_relaxed_by_dft": 8, "bonded_neighbours_Å": {"In75": "Cl76 2.36, As8 2.67, As13 2.67, As6 2.77", "Cl76": "In75 2.36"}, "loewdin_charges_e": {"In75": 0.49, "Cl76": -0.34, "mean of all atoms": 0.03}, "gap_eV": {"r²SCAN+rVV10": 1.22, "HSE06-D3(BJ)": 1.66}, "band_edges_from_the_vacuum_eV": {"r²SCAN+rVV10": {"highest_filled": -5.53, "lowest_empty": -4.31}, "HSE06-D3(BJ)": {"highest_filled": -5.72, "lowest_empty": -4.06}}, "dipole_e_Å": -0.55, "positions_Å": "As6 8.72 8.72 16.82; As8 9.98 12.80 15.48; As13 12.80 9.98 15.48; In75 10.68 10.68 16.93; Cl76 11.16 11.17 19.19"}]}, "notes_on_the_results": {"doubts": ["With the molecule on it, the slab's own Ga4–As6 parted, so the adsorption energy includes that opening."]}, "run_times": ["relaxations with the learned potential PET-MAD and D3(BJ), 2 runs (76 atoms): 128 to 159 s each on 8 vCPUs (AMD EPYC, Intel Xeon).", "r²SCAN+rVV10 relaxation in our DFT code, with the learned potential PET-MAD choosing the steps, 9 runs (74 to 76 atoms): 71 to 1,188 s each on 16 vCPUs (AMD EPYC, Intel Xeon).", "r²SCAN+rVV10 single point in our DFT code, with a search for lower electronic states, 9 runs (74 to 76 atoms): 106 to 534 s each on 16 vCPUs (AMD EPYC, Intel Xeon).", "rev-vdW-DF2 single point in our DFT code, with a search for lower electronic states, 2 runs (74 to 76 atoms): 159 to 336 s each on 16 vCPUs (Intel Xeon).", "RPBE single point in our DFT code, with a search for lower electronic states, 2 runs (74 to 76 atoms): 90 to 168 s each on 16 vCPUs (Intel Xeon).", "HSE06-D3(BJ) single point in our DFT code, with a search for lower electronic states (74 atoms): 1,137 s on 16 vCPUs (Intel Xeon).", "r²SCAN+rVV10 relaxation of a molecule in our DFT code, with the learned potential PET-MAD choosing the steps (2 atoms): 14 s on 8 vCPUs (AMD EPYC).", "r²SCAN+rVV10 single point of a molecule in our DFT code, with a search for lower electronic states (2 atoms): 13 s on 8 vCPUs (AMD EPYC).", "rev-vdW-DF2 single point of a molecule in our DFT code, with a search for lower electronic states (2 atoms): 12 s on 8 vCPUs (AMD EPYC).", "RPBE single point of a molecule in our DFT code, with a search for lower electronic states (2 atoms): 6 s on 8 vCPUs (AMD EPYC).", "HSE06-D3(BJ) single point of a molecule in our DFT code, with a search for lower electronic states (2 atoms): 11 s on 8 vCPUs (AMD EPYC).", "ωB97M-V single point of a molecule in our DFT code, with a search for lower electronic states (2 atoms): 19 s on 8 vCPUs (AMD EPYC).", "HSE06-D3(BJ) single point in our DFT code, with a search for lower electronic states (76 atoms): 30 s on one H100.", "ωB97M-V single point in our DFT code, with a search for lower electronic states (76 atoms): 53 s on one H100."]}